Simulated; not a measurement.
{"formula": "YAu2Zn4", "space_group": "Cmmm", "property": "Bader charges", "method": {"name": "r²SCAN, with Bader's analysis of the density", "program": "our DFT code", "known_error": "In our tests on over 100 crystals, our DFT code's and VASP's mean charges of an element differed by 0.01 e in the median, and by about 0.3 e at most, in perchlorates, where our DFT code's match a calculation with all the electrons."}, "notes": ["Sites are numbered by element in the order of the structure's list, and are given only where an element's atoms differ by 0.05 e or more.", "A Bader charge is not an oxidation state: in a salt it's usually smaller, and in an alloy it also counts how the atoms share the space.", "Our own script averages the atoms' charges, and gives any maximum of the density on a bond between two like atoms of a non-metal or metalloid to those atoms.", "Electrons between the atoms, as in an electride, count as an atom's unless the density has a maximum there.", "The values leave out spin–orbit coupling."], "values": {"mean_charges_e": {"Y": 1.86, "Au": -1.21, "Zn": 0.14}, "charges_of_unlike_sites_e": {"Zn1": 0.11, "Zn2": 0.18}, "mean_basin_volumes_Å3": {"Y": 15.4, "Au": 25.4, "Zn": 14.6}}, "structure": {"cell": {"a": 3.923, "b": 16.551, "c": 3.835}, "sites": [["Y", "2a", 0, 0, 0], ["Au", "4j", 0, 0.4164, 0.5], ["Zn", "4i", 0, 0.3063, 0], ["Zn", "4j", 0, 0.1901, 0.5]], "relaxed_in": "r²SCAN", "starting_structure": "a calculated one from the Alexandria database"}, "ground_state": {"method": "r²SCAN", "program": "our DFT code", "energy_above_hull_meV_per_atom": 48, "magnetic_order": "none"}, "run_times": {"this_property": ["Our DFT code, r²SCAN single point with Bader charges (7 atoms, 720 k-points): 44 s on 4 vCPUs (Intel Xeon)."]}}